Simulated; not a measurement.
{"material": "amorphous La₂Si₂O₇", "defect": "C in place of O", "method": "These results are calculated by density functional theory, in the hybrid HSE06 unless a key names another functional. The film is modelled by 6 periodic cells, with no surface, which were chosen from 8 for a low energy, a wide gap and few dangling bonds. First the learned potential PET-MAD-S 1.6 quenched them from the melt at about 70 K/ps, with springs to keep hot anions from pairing. r²SCAN then aged each by keeping whichever of over 100 local disturbances lowered it, and r²SCAN+rVV10 relaxed it to zero stress. Plain r²SCAN then relaxed its atoms once more. Each site is a random O atom of a cell. The film only relaxes about the defect, and isn't melted or annealed with it, so an impurity that was there during growth may be bonded otherwise. Our plane-wave PAW DFT code relaxed each charge at fixed volume and spin, first in r²SCAN (500 eV) from distorted starts and from the neighbouring charges' structures, and then in HSE06 (450 eV) from the best of those, at Γ. Spin–orbit coupling and zero-point motion are left out. Charged cells have Kumagai and Oba's correction, and vertical levels that of Gake et al., both in our own code, with the film's dielectric constants from perturbation theory in r²SCAN, at Γ in one to three of its cells.", "known_error": "In our tests, mostly on vacancies, H and main-group guests in oxides and nitrides, a site's thermodynamic level in HSE06 moved by 0.05 eV in VASP at the same structures (root mean square), by 0.2 in a cell four times as large, and by 0.2 with 60% more starts, which moved a mean of six sites by 0.1. Most hardly moved, and a few by 1 eV or more. Those starts moved HSE06's vertical levels by 0.4 eV, and formation energies in both HSE06 and r²SCAN by 0.2, apart from two sites in Si₃N₄. Where we compared them, HSE06's gaps of such cells lay from about 1.5 eV under measured ones (SiO₂ and AlN) to about 1 over (Nb₂O₅), so whether a level near an edge is in a real film's gap isn't settled.", "check_against_measurements": "In HSE06, eleven vertical levels in amorphous oxides were 0.9 eV from measured absorption, photoemission and detrapping energies (root mean square), which misses our bar of 0.6, though an absorption also has the attraction that these leave out. The error in a change was 1.2 eV, against 2.1 for predicting none. HSE06's thermodynamic levels in two silicate glasses failed against redox potentials in melts: under 80% of pairs were in order, and changes were worse than predicting none. A melt compensates each charge and these cells don't, and the errors follow the defect's charge, by about 1 eV for each unit.", "definitions": "A level is the Fermi level at which two relaxed charges are equal in energy, whatever barrier lies between them. A vertical level keeps the atoms of its first charge, and has no attraction between electron and hole. Each method's edges are its own highest filled and lowest empty levels of the same cell with nothing added. They can be tail states, and they and the film's own traps can lie on the miscoordinated atoms that a fast quench leaves. U is the level at which a charge gains an electron less that at which it loses one. It is given only at sites where every carrier is on or beside the defect, so its mean needn't be the difference of the mean levels. A carrier counts as spread if under about half of it lies in a sphere of 15 atoms' volume. So small a cell can't hold a shallow, hydrogen-like state. A state with no unpaired electron is spin-restricted. Each method has its own state of each charge, which is the lowest that it found, except that one with a spread carrier has to be 0.7 eV lower to count, and one with a carrier trapped elsewhere 0.5 eV. Charges that weren't tried can be lower, as the film itself can trap further carriers. A bond is any contact within 0.45 Å of the covalent radii's sum that no third atom bridges at over 80°. Formation energies have the Fermi level at the method's own valence edge, and exchange atoms with graphite and O₂ molecules. They leave out what the glass itself gained, where undoing the defect shows a gain. An atom's spin or share is that in its Voronoi cell.", "charges_tried": ["+2", "+1", "0", "−1", "−2"], "site": "6 of 6", "place_angstrom": [7.19, 2.75, 11.6], "bonds_of_the_O_that_was_there_in_r2scan": "Si at 1.63, Si at 1.64 Å", "the_host_cells_atoms_by_number_of_bonds_in_r2scan": {"La": {"6": 3, "7": 9, "8": 8}, "O": {"2": 5, "3": 45, "4": 20}, "Si": {"4": 20}}, "structure_before_relaxing_made_from_the_r2scan_host": {"lattice_angstrom": [[11.977, -0.311, 0.285], [-0.309, 11.547, -0.32], [0.277, -0.315, 11.584]], "positions_angstrom": {"La1": [6.48, 7.74, 9.42], "La2": [6.66, 2.02, 5.07], "La3": [6.73, 9.96, 1.28], "La4": [5.47, 8.17, 4.59], "La5": [9.79, 0.38, -0.18], "La6": [0.75, 9.2, 0.28], "La7": [9.28, 1.43, 8.03], "La8": [9.36, 7.27, 3.29], "La9": [0.95, -0.21, 9.03], "La10": [10.35, 4.17, 1.32], "La11": [0.18, 10.12, 3.99], "La12": [3.38, 5.8, 7.99], "La13": [4.55, 1.27, 8.06], "La14": [1.19, 6.81, 2.99], "La15": [9.71, 8.81, 7.21], "La16": [10.14, 1.26, 3.69], "La17": [2.3, 3.26, 2.92], "La18": [10.43, 4.46, 5.61], "La19": [10.85, 5.68, 9.47], "La20": [4.13, 1.22, 0.53], "O21": [10.9, 0.72, 9.35], "O22": [4.3, 6.11, 5.93], "O23": [7.11, 6.42, 4.7], "O24": [6.88, 0.84, 7.22], "O25": [5.88, 3.31, 6.88], "O26": [1.76, 9.28, 9.64], "O27": [8.2, 0.31, 10.0], "O28": [4.76, 9.42, 2.6], "O29": [12.27, -0.19, 2.82], "O30": [6.24, 9.87, 10.7], "O31": [9.47, 3.77, 10.65], "O32": [1.03, 2.46, 6.84], "O33": [11.06, 7.54, 11.03], "O34": [10.6, 5.21, 3.43], "O35": [10.61, 9.65, 9.42], "O36": [6.36, 10.16, 8.28], "O37": [7.37, 7.7, 7.06], "O38": [9.0, 10.79, 2.36], "O39": [4.6, 4.47, 3.8], "O40": [3.07, 10.6, 7.9], "O41": [2.05, 1.42, 4.75], "O42": [12.03, 2.73, 4.66], "O43": [4.12, 8.09, 8.87], "O44": [1.0, 4.77, 1.53], "O45": [1.9, 1.77, 1.2], "O46": [6.54, 0.85, 1.4], "O47": [1.96, 8.95, 2.43], "O48": [4.11, 1.54, 3.18], "O49": [1.06, 5.03, 7.97], "O50": [8.48, 10.72, 6.93], "O51": [2.17, 5.01, 4.57], "O52": [11.52, 7.1, 7.72], "O53": [6.55, 3.22, 2.64], "O54": [7.26, 5.24, 10.86], "O55": [7.47, 9.0, 3.43], "O56": [11.27, 1.8, 1.48], "O57": [9.02, 2.71, 5.3], "O58": [3.42, 3.42, 8.47], "O59": [4.2, 3.59, 1.38], "O60": [4.5, 0.99, 5.71], "O61": [8.79, 9.69, -0.13], "O62": [8.8, 2.25, 1.72], "O63": [9.44, 6.7, 5.76], "O64": [9.03, 7.57, 9.39], "O65": [5.59, 0.6, 10.04], "O66": [7.43, 3.43, 8.99], "O67": [1.95, 6.67, 11.94], "O68": [12.51, -0.58, 11.76], "O69": [2.17, 8.09, 7.31], "O70": [0.2, 9.83, 6.65], "O71": [2.98, 1.52, 10.12], "O72": [0.68, 7.87, 5.06], "O73": [5.75, 5.52, 8.5], "O74": [10.85, 3.44, 7.93], "O75": [9.69, 9.52, 4.64], "O76": [3.6, 6.93, 3.56], "O77": [2.86, 10.77, 3.8], "O78": [0.92, 2.81, 9.33], "O79": [5.92, 5.64, 1.75], "O80": [5.99, 10.03, 5.71], "O81": [2.6, 4.29, 10.76], "O82": [3.07, 10.71, 0.98], "O83": [12.04, 4.78, 11.23], "O84": [7.89, 5.05, 6.98], "O85": [8.52, 6.01, 1.39], "O86": [11.41, 8.09, 2.69], "O87": [8.15, 0.09, 4.7], "O88": [11.52, 0.4, 5.7], "O89": [6.63, 7.78, 0.38], "Si90": [0.62, 1.9, 5.38], "Si91": [2.9, 9.1, 8.48], "Si92": [7.22, 2.29, 1.43], "Si93": [6.64, 4.35, 7.83], "Si94": [7.87, 3.77, 10.53], "Si95": [0.68, 8.25, 6.63], "Si96": [6.78, -0.47, 9.98], "Si97": [7.84, 6.48, 6.12], "Si98": [3.25, 9.93, 2.38], "Si99": [8.46, 10.24, 3.81], "Si100": [5.3, 4.27, 2.32], "Si101": [7.05, 6.28, 0.76], "Si102": [0.5, 1.01, 1.19], "Si103": [1.53, 5.15, 11.66], "Si104": [9.93, 8.52, 10.4], "Si105": [0.46, 3.54, 7.94], "Si106": [3.66, 5.65, 4.53], "Si107": [6.85, 10.77, 6.81], "Si108": [3.55, 0.76, 4.46], "Si109": [2.51, 3.01, 9.75], "C110": [7.19, 2.75, 11.6]}}, "gap_in_hse06_ev": 5.77, "gap_in_r2scan_ev": 4.46, "levels": [{"charges": "+2/+1", "above_valence_edge_in_hse06_ev": 2.2, "below_conduction_edge_in_hse06_ev": 3.57, "above_valence_edge_in_r2scan_ev": 1.16}, {"charges": "+1/0", "above_valence_edge_in_hse06_ev": 2.6, "below_conduction_edge_in_hse06_ev": 3.17, "above_valence_edge_in_r2scan_ev": 1.89}, {"charges": "0/−1", "above_valence_edge_in_hse06_ev": 3.02, "below_conduction_edge_in_hse06_ev": 2.75, "above_valence_edge_in_r2scan_ev": 2.03}, {"charges": "−1/−2", "above_valence_edge_in_hse06_ev": 3.3, "below_conduction_edge_in_hse06_ev": 2.47, "above_valence_edge_in_r2scan_ev": 2.54}], "vertical_levels": [{"from_charge": "+1", "to_charge": "+2", "above_valence_edge_in_hse06_ev": -0.15, "below_conduction_edge_in_hse06_ev": 5.91, "notes_on_hse06": ["Here it lies within the valence band."]}, {"from_charge": "+1", "to_charge": "0", "above_valence_edge_in_hse06_ev": 4.25, "below_conduction_edge_in_hse06_ev": 1.51}, {"from_charge": "0", "to_charge": "+1", "above_valence_edge_in_hse06_ev": 1.27, "below_conduction_edge_in_hse06_ev": 4.5}, {"from_charge": "−1", "to_charge": "0", "above_valence_edge_in_hse06_ev": 0.88, "below_conduction_edge_in_hse06_ev": 4.88}, {"from_charge": "−1", "to_charge": "−2", "above_valence_edge_in_hse06_ev": 4.47, "below_conduction_edge_in_hse06_ev": 1.29}, {"from_charge": "−2", "to_charge": "−1", "above_valence_edge_in_hse06_ev": 2.14, "below_conduction_edge_in_hse06_ev": 3.63}], "u_by_charge_in_hse06_ev": {"+1": 0.41, "0": 0.42, "−1": 0.28}, "states_in_hse06": [{"charge": "+2", "unpaired_electrons": 0, "carriers": "on or beside the defect", "lowest_of_the_charges_tried_at_fermi_levels": "below 2.20 eV", "formation_energy_in_r2scan_ev": 4.81, "correction_included_in_hse06_ev": 0.5, "bonds_of_the_added_C": "O at 1.46, O at 1.49, Si at 1.92, Si at 1.96 Å", "new_bonds_between_anions": ["O27–C110 at 1.49 Å", "O65–C110 at 1.46 Å"], "unpaired_electrons_tried_in_either_method": [0, 2], "starts": {"HSE06": 1, "r²SCAN": 14}, "largest_force_ev_per_angstrom": 0.041, "relaxed_positions_of_atoms_that_moved_over_0.15_angstrom": {"La2": [6.69, 2.18, 5.04], "La3": [6.79, 9.82, 1.28], "La5": [9.96, 0.32, -0.29], "La7": [9.58, 1.32, 7.54], "La13": [4.58, 1.39, 7.96], "La20": [3.97, 1.23, 0.75], "O21": [10.89, 0.62, 9.21], "O23": [7.06, 6.59, 4.63], "O24": [7.04, 1.08, 7.05], "O27": [8.09, 0.82, 10.43], "O30": [6.32, 10.06, 10.63], "O32": [1.2, 2.58, 6.76], "O36": [5.86, 11.05, 8.38], "O41": [1.92, 1.21, 4.77], "O46": [6.44, 0.63, 1.65], "O48": [3.96, 1.56, 3.2], "O50": [8.25, 10.63, 7.44], "O53": [6.48, 3.18, 2.38], "O54": [7.06, 4.78, 11.03], "O65": [6.0, 1.35, 10.57], "O66": [7.57, 3.52, 8.76], "O71": [3.14, 1.49, 10.13], "O78": [1.02, 2.69, 9.27], "O80": [5.92, 10.1, 5.95], "O84": [7.81, 5.07, 6.75], "O87": [8.31, 0.11, 4.93], "O88": [11.37, 0.57, 5.92], "O89": [6.62, 7.61, 0.14], "Si92": [7.17, 2.03, 1.4], "Si94": [7.89, 3.58, 10.35], "Si96": [6.73, -0.15, 10.15], "Si101": [6.98, 6.14, 0.71], "Si107": [6.75, 11.0, 6.92], "C110": [7.27, 1.9, 11.04]}}, {"charge": "+1", "unpaired_electrons": 1, "carriers": "on or beside the defect", "lowest_of_the_charges_tried_at_fermi_levels": "above 2.20 eV and below 2.60 eV", "formation_energy_in_r2scan_ev": 5.97, "correction_included_in_hse06_ev": 0.13, "bonds_of_the_added_C": "O at 1.42, Si at 1.87, Si at 1.88 Å", "new_bonds_between_anions": ["O65–C110 at 1.42 Å"], "atoms_with_most_spin": [{"atom": "C110", "spin": 0.75}], "unpaired_electrons_tried_in_either_method": [1, 3], "starts": {"HSE06": 1, "r²SCAN": 19}, "largest_force_ev_per_angstrom": 0.035, "relaxed_positions_of_atoms_that_moved_over_0.15_angstrom": {"La5": [9.93, 0.35, -0.34], "La7": [9.54, 1.26, 7.71], "La20": [4.06, 1.23, 0.72], "O21": [11.06, 0.63, 9.19], "O24": [7.01, 1.01, 7.04], "O27": [8.44, 0.42, 9.81], "O30": [6.46, 10.1, 10.64], "O32": [1.18, 2.57, 6.75], "O36": [5.91, 10.93, 8.35], "O41": [1.91, 1.2, 4.76], "O46": [6.47, 0.69, 1.76], "O48": [3.96, 1.55, 3.21], "O49": [1.14, 5.01, 8.1], "O50": [8.26, 10.53, 7.16], "O54": [7.16, 5.01, 10.92], "O65": [6.22, 1.27, 10.57], "O66": [7.53, 3.48, 8.81], "O71": [3.25, 1.53, 10.15], "O78": [1.1, 2.67, 9.27], "O80": [5.83, 10.07, 5.88], "O84": [7.86, 5.05, 6.81], "O87": [8.26, 0.1, 4.85], "O88": [11.36, 0.54, 5.9], "O89": [6.63, 7.7, 0.24], "Si92": [7.14, 2.11, 1.49], "Si94": [7.85, 3.63, 10.4], "Si96": [6.98, -0.18, 10.03], "Si107": [6.73, 10.92, 6.85], "C110": [7.02, 2.19, 11.28]}}, {"charge": "0", "unpaired_electrons": 0, "carriers": "on or beside the defect", "lowest_of_the_charges_tried_at_fermi_levels": "above 2.60 eV and below 3.02 eV", "formation_energy_in_r2scan_ev": 7.86, "bonds_of_the_added_C": "O at 1.50, Si at 1.83, Si at 1.84 Å", "new_bonds_between_anions": ["O27–C110 at 1.50 Å"], "other_minima": [{"uncorrected_energy_over_this_in_hse06_ev": 0.39, "unpaired_electrons": 2}], "unpaired_electrons_tried_in_either_method": [0, 2], "starts": {"HSE06": 2, "r²SCAN": 22}, "largest_force_ev_per_angstrom": 0.022, "relaxed_positions_of_atoms_that_moved_over_0.15_angstrom": {"La3": [6.77, 9.79, 1.27], "La7": [9.49, 1.41, 7.63], "La20": [4.03, 1.3, 0.64], "O27": [7.89, 0.59, 10.45], "O30": [6.09, 9.86, 10.8], "O31": [9.55, 4.1, 10.59], "O32": [1.21, 2.65, 6.76], "O36": [6.5, 10.3, 8.45], "O41": [1.93, 1.23, 4.8], "O46": [6.6, 0.59, 1.71], "O48": [3.93, 1.56, 3.17], "O49": [1.17, 5.12, 8.03], "O53": [6.31, 3.11, 2.31], "O54": [7.08, 4.56, 11.19], "O56": [11.1, 1.74, 1.4], "O57": [9.05, 2.65, 5.49], "O59": [3.96, 3.7, 1.36], "O61": [8.68, 9.7, -0.27], "O62": [8.64, 2.38, 2.37], "O65": [5.37, 0.59, 10.11], "O66": [7.65, 3.41, 8.86], "O73": [5.9, 5.51, 8.54], "O74": [10.97, 3.52, 7.81], "O80": [5.96, 9.99, 5.91], "O88": [11.4, 0.57, 5.99], "O89": [6.66, 7.5, 0.11], "Si92": [7.3, 2.02, 1.5], "Si94": [8.06, 3.47, 10.46], "Si96": [6.58, -0.43, 10.16], "Si100": [5.16, 4.26, 2.25], "Si101": [6.98, 6.05, 0.74], "Si105": [0.57, 3.64, 7.89], "C110": [7.94, 1.84, 11.28]}}, {"charge": "−1", "unpaired_electrons": 1, "carriers": "on or beside the defect", "lowest_of_the_charges_tried_at_fermi_levels": "above 3.02 eV and below 3.30 eV", "formation_energy_in_r2scan_ev": 9.89, "correction_included_in_hse06_ev": 0.14, "bonds_of_the_added_C": "Si at 1.80, Si at 1.80, La at 2.76, La at 2.87 Å", "atoms_with_most_spin": [{"atom": "C110", "spin": 0.75}], "other_minima": [{"uncorrected_energy_over_this_in_hse06_ev": 0.35, "unpaired_electrons": 1}], "unpaired_electrons_tried_in_either_method": [1], "starts": {"HSE06": 2, "r²SCAN": 19}, "largest_force_ev_per_angstrom": 0.014, "relaxed_positions_of_atoms_that_moved_over_0.15_angstrom": {"La5": [9.72, 0.46, -0.3], "La10": [10.12, 4.13, 1.27], "La16": [10.18, 1.12, 3.8], "La19": [11.05, 5.78, 9.5], "O27": [8.19, 0.22, 9.85], "O31": [9.49, 4.5, 10.53], "O39": [4.4, 4.46, 3.78], "O46": [6.63, 0.83, 1.56], "O51": [2.02, 5.05, 4.56], "O53": [6.34, 3.25, 2.6], "O54": [6.97, 4.92, 11.08], "O56": [11.08, 1.76, 1.48], "O57": [9.09, 2.55, 5.67], "O59": [4.07, 3.64, 1.33], "O62": [8.61, 2.38, 2.76], "O79": [5.74, 5.74, 1.88], "O85": [8.35, 5.99, 1.49], "Si92": [7.36, 2.26, 1.71], "Si94": [8.04, 3.8, 10.56], "Si100": [5.14, 4.31, 2.31], "Si101": [6.89, 6.21, 0.8], "C110": [8.31, 2.43, 11.69]}}, {"charge": "−2", "unpaired_electrons": 0, "lowest_of_the_charges_tried_at_fermi_levels": "above 3.30 eV", "formation_energy_in_r2scan_ev": 12.44, "correction_included_in_hse06_ev": 0.55, "bonds_of_the_added_C": "Si at 1.75, Si at 1.75, La at 2.52, La at 2.76 Å", "unpaired_electrons_tried_in_either_method": [0], "starts": {"HSE06": 1, "r²SCAN": 9}, "largest_force_ev_per_angstrom": 0.013, "relaxed_positions_of_atoms_that_moved_over_0.15_angstrom": {"La2": [6.84, 2.0, 5.01], "La5": [9.67, 0.55, -0.29], "La10": [10.04, 4.15, 1.22], "La16": [10.19, 1.13, 3.81], "La19": [11.05, 5.8, 9.51], "O27": [8.19, 0.15, 9.81], "O31": [9.46, 4.57, 10.44], "O39": [4.39, 4.46, 3.77], "O44": [1.15, 4.83, 1.58], "O46": [6.61, 0.81, 1.58], "O48": [3.99, 1.56, 3.1], "O51": [2.02, 5.06, 4.55], "O53": [6.33, 3.25, 2.57], "O54": [6.97, 4.89, 11.1], "O56": [11.09, 1.77, 1.52], "O57": [9.1, 2.54, 5.69], "O59": [4.06, 3.67, 1.32], "O62": [8.51, 2.28, 2.88], "O71": [3.1, 1.6, 10.18], "O72": [0.8, 7.98, 5.01], "O79": [5.75, 5.76, 1.89], "O80": [5.96, 9.89, 5.69], "O85": [8.35, 6.05, 1.49], "O89": [6.58, 7.69, 0.25], "Si92": [7.39, 2.26, 1.67], "Si94": [8.07, 3.75, 10.62], "Si100": [5.14, 4.31, 2.3], "Si101": [6.89, 6.21, 0.79], "C110": [8.45, 2.5, 11.79]}}]}